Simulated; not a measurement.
{"formula": "Rb3OsBr2F6", "space_group": "P-3m1", "property": "effective masses", "method": {"name": "r²SCAN without spin–orbit coupling or phonons, as the bare bands' conductivity masses, averaged over each edge's carriers at 300 K", "program": "The DFT code and BoltzTraP2 26.3.1"}, "notes": ["A carrier's mass is the harmonic mean over directions.", "The distance to the next band is the least at one k-point, among the states within 0.1 eV of the edge.", "The masses are averaged over magnetic domains.", "Spin–orbit coupling on its heavy atoms can change the masses markedly.", "The moments are held in their order, which a real crystal may have lost at 300 K. Another order, even of nearly the same energy, can halve or double a heavy mass.", "Values are capped at 50 mₑ. A heavier mass is only rough, and the interpolation's noise can make it far too light.", "The remaining notes are on the crystal's structure and ground state.", "With spin–orbit coupling a gap in r²SCAN is usually too narrow, so it needn't be nearer the real one than the gap without.", "The magnetic orders were compared without spin–orbit coupling, which is strong on Os, and can change which is lowest.", "r²SCAN can choose the wrong magnetic order, or give one to a crystal that really has none."], "caution": "Some of these results are doubtful; see the notes after them.", "values": {"electron_mass_mₑ": "over 50", "electron_masses_by_direction_mₑ": {"in the ab plane": "over 50", "along c": "over 50"}, "electron_density_of_states_mass_mₑ": 41, "effective_density_of_conduction_states_at_300_K_per_cm3": 6.5e+21, "distance_to_the_next_conduction_band_of_its_spin_eV": 0.0, "hole_mass_mₑ": 12, "hole_masses_by_direction_mₑ": {"in the ab plane": 26, "along c": 5.6}, "hole_density_of_states_mass_mₑ": 15, "effective_density_of_valence_states_at_300_K_per_cm3": 1.5e+21, "distance_to_the_next_valence_band_of_its_spin_eV": 0.0}, "structure": {"cell": {"a": 8.446, "c": 4.683}, "sites": [["Rb", "3e", 0.5, 0, 0], ["Os", "1b", 0, 0, 0.5], ["Br", "2d", "1/3", "2/3", 0.4911], ["F", "6i", 0.1063, 0.8937, 0.7306]], "relaxed_in": "r²SCAN", "starting_structure": "a calculated one from the Alexandria database"}, "ground_state": {"method": "r²SCAN", "program": "dft", "energy_above_hull_meV_per_atom": 40, "magnetic_order": "antiferromagnetic"}, "notes_on_the_results": {"notes": ["Electrons: 560 mₑ in the ab plane and 2200 along c, with a harmonic mean of 750. Their density-of-states mass, with all bands and valleys, is 40.8 mₑ. At the edge's own wavevector, the next band of its spin lies 0.01 eV higher. Among the states within 0.1 eV of the edge, that vertical distance falls to zero.", "The magnetic cell is twice as large as the crystal's primitive cell. That folds the bands, so the next band can be the same one, brought from another wavevector.", "The remaining notes are on the crystal's structure and ground state.", "The crystal's relaxation began in space group C2/m with 12 atoms in the primitive cell, and ended within 0.03 Å of the higher symmetry of space group P-3m1.", "Without a U, the gap in r²SCAN of a compound with moments on an open d shell can be several times too narrow."], "on_the_method": {"known_error": "We have no test on magnets or on bands as narrow as its electrons' and holes', whose masses depend strongly on the functional, and whose real carriers often hop as small polarons."}}, "run_times": {"this_property": ["r²SCAN single point with band energies, 5 runs (24 atoms, 72 k-points, spin-polarised): from 21 s (bands at 5 k-points) to 4.4 min (bands at 320 k-points) on 16 vCPUs (Intel Xeon), summing to 9.2 min.", "BoltzTraP2, band interpolation and Boltzmann transport (24 atoms, 32 bands, 251 irreducible k-points): 13 s on 4 vCPUs (AMD EPYC).", "Together these used 2.5 vCPU-hours."]}}